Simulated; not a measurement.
{"formula": "MnFe6Ge", "space_group": "P-6m2", "property": "optical response and colour of a metal", "method": {"name": "r²SCAN", "program": "dft", "known_error": "In our tests on 21 metals, its reflectance near 633 nm missed the measured one by 4 percentage points in the median, but by 19 to 28 in copper, TiN and AuAl₂, and in an earlier test by 38 in VN."}, "notes": ["The spectrum is that of independent particles, without local fields or spin–orbit coupling. The free electrons' damping isn't calculated, but taken as 0.1 eV. The transitions between bands are smeared by 0.1 eV, and their lifetimes, which would smooth peaks and dips, are left out.", "A reflectance is a flat surface's at normal incidence, and the colour is that of its mirror reflection in daylight. They and ε are means over polarisations. The film is free-standing and has that mean ε, and the sunlight is AM1.5G. The sphere is far smaller than the wavelength, and a value for a range is a mean over photon energy. The dip is the lowest clear local minimum from 390 to 750 nm, and its place is only rough.", "These are the figures of the magnetic order that is given, and can change much with that order. The plasma energy and colour can be far off if the moments are false.", "The lowest plasmon is taken as the first energy at which ε₁ rises through zero with an ε₂ under 2, or under 5 if that zero is sharp. The strongest peak of energy loss can lie far higher. Over 8 eV ε₁ often grazes zero, so the plasmon can be many eV wide, and another zero could have counted. Its energy hasn't been tested against measurement.", "The remaining notes are on the crystal's structure and ground state.", "r²SCAN puts the magnetic metals Cr, Fe and Co too low in energy beside many of their compounds, so one that has been made can seem unstable, most of all where that element is among its competing phases.", "r²SCAN can give a metal moments that are too large, or that the real one lacks, and can choose the wrong order."], "values": {"unscreened_plasma_energy_of_free_electrons_eV": 3.36, "least_unscreened_plasma_energy_over_polarisations_eV": 2.83, "polarisation_of_plasmon_and_onset": "along c", "lowest_plasmon_eV": 16.02, "interband_onset_eV": null, "reflectance_percent": {"450 nm": 59, "550 nm": 60, "633 nm": 57, "650 nm": 56}, "permittivity_at_633_nm": {"ε1": 6.9, "ε2": 30}, "dip_in_reflectance": {"wavelength_nm": 690, "reflectance_percent": 55}, "interband_ε2": {"0.5 eV": 81, "0.75 eV": 51, "1 eV": 34, "1.25 eV": 30, "1.5 eV": 27, "2 eV": 31, "3 eV": 15, "5 eV": 8.1}, "colour_CIELAB": {"L*": 82, "a*": -2, "b*": 0, "C*": 2}, "sunlight_absorbed_by_an_opaque_piece_percent": 40, "daylight_through_a_10_nm_film_percent": 15, "width_of_hyperbolic_range_eV": 0.0, "absorption_of_a_small_sphere_in_water_um2_per_um3": {"400 to 700 nm": 12, "700 to 1350 nm": 4.6}, "mean_interband_ε2_from_800_to_2500_nm": 42}, "structure": {"cell": {"a": 5.163, "c": 4.209}, "sites": [["Mn", "1a", 0, 0, 0], ["Fe", "3j", 0.507, 0.493, 0], ["Fe", "3k", 0.8251, 0.1749, 0.5], ["Ge", "1d", "1/3", "2/3", 0.5]], "relaxed_in": "r²SCAN", "starting_structure": "a calculated one from the Alexandria database"}, "ground_state": {"method": "r²SCAN", "program": "dft", "energy_above_hull_meV_per_atom": 127, "magnetic_order": "ferrimagnetic"}, "notes_on_the_results": {"notes": ["The free electrons' plasma energy is 3.36 eV (2.8 across c and 4.2 along c). The plasmon is given for light polarised along c, where the crystal conducts best. That polarisation's ε₁ first rises through zero at 1.34 eV, but with an ε₂ of 21 that is too damped to count as a plasmon. The lowest zero that is sharp, or has little loss, is the plasmon at 16.02 eV.", "For light polarised along c, the ε₂ of the transitions between bands is already over 1 at 0.3 eV, the lowest energy that is looked at, so no onset is given. A clear window, in which it stays under 1 just above the plasmon, is looked for only where the plasmon lies under 5 eV.", "At 633 nm, depending on the polarisation, it reflects 58% across c and 54% along c, a contrast of 4 points.", "The absorption of a small sphere of it in water has no strong, clear peak between 0.5 and 5 eV, but rises to 63 μm² per μm³ by 5 eV. The sphere's plasmon needs ε₁ near −3.5 and a small ε₂.", "From 0.84 eV to 1.33 eV, ε₁ is negative for one polarisation and positive for another, and that is the widest of several such stretches. But to count as hyperbolic it has to be larger in size than ε₂ in both, and no such range is 0.05 eV wide. Within that stretch it comes nearest at 1.17 eV, where ε is 8.1 + 35i across c and −7.3 + 24i along c."]}, "run_times": {"this_property": ["r²SCAN single point with independent-particle optics (8 atoms, 1,200 k-points, 67 empty bands, spin-polarised): 62 min on 4 vCPUs (AMD EPYC)."]}}